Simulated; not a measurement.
{"formula": "SrPd2P2", "space_group": "P4/mmm", "property": "band gap", "method": {"name": "HSE06, without phonons or spin–orbit coupling", "program": "dft", "known_error": "In our tests HSE06 closed several narrow gaps, of up to 0.3 eV, and an optical one of 0.75 eV. A zero can also be false where the real crystal has a lower symmetry."}, "caution": "The crystal's structure or ground state is in some doubt; see the notes after the results.", "values": {"band_gap_eV": 0.0}, "measured": ["Measured on SrPd2P2 (ThCr2Si2 type, I4/mmm): band gap 0 eV (a metal, no gap).", "Measured on SrPd2P2 (I4/mmm): band gap 0 eV (a metal, no gap)."], "structure": {"cell": {"a": 4.202, "c": 5.063}, "sites": [["Sr", "1a", 0, 0, 0], ["Pd", "2e", 0, 0.5, 0.5], ["P", "2h", 0.5, 0.5, 0.227]], "relaxed_in": "r²SCAN", "starting_structure": "a calculated one from the Alexandria database"}, "ground_state": {"method": "r²SCAN", "program": "dft", "energy_above_hull_meV_per_atom": 27, "band_gap_eV": 0.0, "magnetic_order": "none"}, "notes_on_the_results": {"notes": ["The remaining notes are on the crystal's structure and ground state.", "Another structure of this formula, a measured one (COD 1538576) in space group I4/mmm, lies 21 meV per atom below the crystal."]}, "run_times": {"this_property": ["HSE06 single point with band energies (5 atoms, 216 k-points, bands at 7 k-points): 16 s on 16 vCPUs (AMD EPYC)."]}}